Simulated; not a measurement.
{"formula": "ScNbSi2O8", "space_group": "I-4m2", "property": "Seebeck coefficient against doping and temperature", "of": {"carriers": "electrons"}, "method": {"name": "Boltzmann equation at a constant relaxation time, on r²SCAN's bands with spin–orbit coupling", "program": "The DFT code and BoltzTraP2 26.3.1", "known_error": "In our only tests with gaps over 1 eV in r²SCAN, on three oxides and TiCoSb, whose gaps reach 2.2 eV, it fell short of all 14 measured coefficients, typically by a third."}, "notes": ["BoltzTraP2 interpolated the bands from 140 k-points that symmetry leaves distinct, and misses further points near the edges by about 1 meV.", "Each mass is that of one parabolic band with as many electrons and the same conductivity or Seebeck coefficient.", "The values without an axis are for grains of all orientations side by side.", "While one sign of carrier conducts, the coefficient depends on how the relaxation time changes with energy, and not on its length. The second set of values has scattering in proportion to the density of states, which in doped crystals missed measurements by more, nearly always falling short, and sometimes had the wrong sign.", "Doping only moves the Fermi level in the static crystal's bands, which is crude at 10²¹ per cm³. Phonon drag and polarons are left out, and whether the crystal can be so doped or so heated isn't calculated.", "The remaining notes are on the crystal's structure and ground state.", "In a wide-gap oxide of Ti, V, Nb, Ta, Mo or W, the gap in r²SCAN is typically 0 to 15% below the measured edge of absorption, by our tests."], "caution": "Some of these results are doubtful; see the notes after them.", "values": {"net_doping_per_cm3": [1e+18, 1e+19, 1e+20, 1e+21], "seebeck_coefficient_microvolt_per_K": {"300 K": [-706, -508, -312, -135], "600 K": [-784, -585, -387, -193], "900 K": [-814, -615, -417, -218]}, "seebeck_coefficient_with_scattering_by_density_of_states_microvolt_per_K": {"300 K": [-645, -447, -252, -84], "600 K": [-742, -544, -347, -163], "900 K": [-798, -600, -402, -212]}, "seebeck_coefficient_by_axis_microvolt_per_K": {"a": {"300 K": [-707, -509, -313, -136], "600 K": [-785, -586, -388, -194], "900 K": [-814, -616, -418, -219]}, "c": {"300 K": [-700, -502, -306, -132], "600 K": [-779, -581, -383, -189], "900 K": [-808, -610, -412, -213]}}, "conductivity_over_relaxation_time_1e18_per_ohm_m_s": {"300 K": [0.011, 0.11, 1.1, 9.6], "600 K": [0.0085, 0.085, 0.84, 7.8], "900 K": [0.0069, 0.069, 0.69, 6.5]}, "conductivity_over_relaxation_time_by_axis_1e18_per_ohm_m_s": {"a": {"300 K": [0.013, 0.13, 1.3, 12], "600 K": [0.01, 0.1, 1.0, 9.6], "900 K": [0.0086, 0.086, 0.86, 8.1]}, "c": {"300 K": [0.0059, 0.059, 0.58, 5.1], "600 K": [0.0045, 0.045, 0.44, 4.1], "900 K": [0.0036, 0.036, 0.36, 3.3]}}, "fermi_level_above_the_conduction_band_bottom_eV": {"300 K": [-0.15, -0.09, -0.03, 0.05], "600 K": [-0.36, -0.24, -0.12, 0.01], "900 K": [-0.59, -0.41, -0.23, -0.04]}, "conductivity_mass_in_electron_masses": {"300 K": [2.6, 2.6, 2.6, 2.9], "600 K": [3.3, 3.3, 3.4, 3.6], "900 K": [4.1, 4.1, 4.1, 4.3]}, "seebeck_mass_in_electron_masses": {"300 K": [5.2, 5.2, 5.2, 5.3], "600 K": [4.7, 4.7, 4.7, 4.5], "900 K": [4.0, 4.0, 4.0, 3.7]}, "highest_power_factor_over_relaxation_time_1e10_W_per_m_K2_s": {"300 K": 18, "600 K": 29, "900 K": 31}, "doping_at_that_power_factor_per_cm3": {"300 K": 8e+20, "600 K": 1e+21, "900 K": 1e+21}, "seebeck_coefficient_at_that_power_factor_microvolt_per_K": {"300 K": -150, "600 K": -193, "900 K": -218}, "gap_of_these_bands_eV": 3.35}, "structure": {"cell": {"a": 6.491, "c": 5.913}, "sites": [["Sc", "2a", 0, 0, 0], ["Nb", "2c", 0, 0.5, 0.25], ["Si", "2b", 0, 0, 0.5], ["Si", "2d", 0, 0.5, 0.75], ["O", "8i", 0.1924, 0, 0.6754], ["O", "8i", 0.3184, 0, 0.0621]], "relaxed_in": "r²SCAN", "starting_structure": "a calculated one from the Alexandria database"}, "ground_state": {"method": "r²SCAN", "program": "dft", "energy_above_hull_meV_per_atom": 44, "magnetic_order": "none"}, "notes_on_the_results": {"notes": ["The bands have a gap of 3.35 eV, against a gap of 3.35 eV without spin–orbit coupling.", "Within 0.3 eV of their bottom, the conduction bands have minima at the zone-boundary point k = (0.5, 0.5, 0) (2 valleys). Here k is in the reciprocal axes of the conventional cell. Valleys with a barrier of under 15 meV between them count as one.", "The highest power factor is sought among the dopings of 10¹⁷ to 10²¹ per cm³ that give the coefficient the carriers' own sign, and leave the Fermi level within 0.5 eV of the gap. At 600 and 900 K it is still rising at one of those limits."]}, "run_times": {"this_property": ["r²SCAN+SOC single point with band energies, 2 runs (12 atoms, 72 k-points): 15 s (bands at 140 k-points) and 16 s (bands at 40 k-points) on 16 vCPUs (Intel Xeon).", "BoltzTraP2, band interpolation and Boltzmann transport (12 atoms, 20 bands, 140 irreducible k-points): 10 s on 4 vCPUs (AMD EPYC).", "BoltzTraP2, band interpolation and search for valleys (12 atoms, 20 bands, 140 irreducible k-points): 3 s on 4 vCPUs (AMD EPYC).", "Together these used 9.1 vCPU-minutes."]}}